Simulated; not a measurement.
{"formula": "La2IrZn2", "space_group": "C2/m", "property": "Bader charges", "method": {"name": "r²SCAN, with Bader's analysis of the density", "program": "our DFT code", "known_error": "In our tests on over 100 crystals, our DFT code's and VASP's mean charges of an element differed by 0.01 e in the median, and by about 0.3 e at most, in perchlorates, where our DFT code's match a calculation with all the electrons."}, "notes": ["Sites are numbered by element in the order of the structure's list, and are given only where an element's atoms differ by 0.05 e or more.", "A Bader charge is not an oxidation state: in a salt it's usually smaller, and in an alloy it also counts how the atoms share the space.", "Our own script averages the atoms' charges, and gives any maximum of the density on a bond between two like atoms of a non-metal or metalloid to those atoms.", "Electrons between the atoms, as in an electride, count as an atom's unless the density has a maximum there.", "The values leave out spin–orbit coupling."], "structure": {"cell": {"a": 11.035, "b": 4.079, "c": 11.304, "beta": 110.78}, "sites": [["La", "4i", 0.0031, 0, 0.3428], ["La", "4i", 0.1941, 0, 0.1272], ["Ir", "4i", 0.3057, 0, 0.687], ["Zn", "4i", 0.3164, 0, 0.4498], ["Zn", "4i", 0.4787, 0, 0.1087]], "relaxed_in": "r²SCAN", "starting_structure": "a calculated one from the Alexandria database"}, "values": {"mean_charges_e": {"La": 1.3, "Ir": -1.63, "Zn": -0.49}, "charges_of_unlike_sites_e": {"La1": 1.36, "La2": 1.25, "Zn1": -0.18, "Zn2": -0.8}, "mean_basin_volumes_Å3": {"La": 24.5, "Ir": 26.5, "Zn": 21.7}}, "ground_state": {"method": "r²SCAN", "program": "our DFT code", "energy_above_hull_meV_per_atom": 24, "magnetic_order": "none"}, "notes_on_the_results": {"notes": ["The remaining notes are on the crystal's structure and ground state.", "Another structure of this formula, one from Alexandria in space group C2/m too but with its atoms arranged differently, lies 12 meV per atom below the crystal."]}, "run_times": {"this_property": ["Our DFT code, r²SCAN single point with Bader charges (10 atoms, 400 k-points): 20 s on 16 vCPUs (AMD EPYC)."]}}